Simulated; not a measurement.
{"formula": "AlW2MoO8", "space_group": "P2/c", "property": "orbital make-up of the electronic states", "method": {"name": "r²SCAN+U (U = 3 eV on W and 2.7 eV on Mo), with Löwdin's projections of the states", "program": "our DFT code", "known_error": "In our tests on eleven compounds of Cr to Ni, VASP's U, which acts on other orbitals than our DFT code's, gave the d states 1 to 9 points more of the valence edge, in one made the lowest empty state another band's, and moved the d states' centre up by up to 0.4 eV and the anion's p down by up to 0.6 in the five where those were compared, while another choice of orbitals often changes a share by 10 to 60% of itself."}, "notes": ["Our DFT code projects the states on free atoms' orbitals, made orthogonal by Löwdin's method, and our own script averages over energy, so counts and shares are approximate.", "A shell's centre is the mean energy of the middle 80% of its filled states, over all its element's atoms, and its marks are the means around their 10% and 90% points. Its count includes its share of the bonds, so a formally empty shell has one too.", "What a shell has below the lowest energy that is counted, as in the 2s bands of N, O and F, is left out, so its count can be short.", "Energies are from the valence-band top, and states are counted down to −12 eV. A shell may have gaps between its marks, so its centre is a mean and needn't be a level. Weight in a distant band can pull a mark far out, and the centre too.", "The U lowers the filled states of the shell that it acts on and raises the empty ones, so these figures depend on its size.", "The shares of the highest filled and the lowest empty state are means over any states that are degenerate with them. Those within 0.3 eV can differ, since a flatter band nearby can outweigh that state.", "The rest of the states lies in shells that aren't named, such as most elements' outer s, or in no orbital, as between the atoms. Most metals' empty p shells aren't projected on, so their neighbours' counts and shares take in part of that weight.", "These states are calculated without spin–orbit coupling, which would split W 5d.", "The remaining notes are on the crystal's structure and ground state.", "The gap in r²SCAN+U may be too narrow, but a U on Mo or W can also open a gap in a crystal that is really a metal.", "The magnetic orders were compared without spin–orbit coupling, which is strong on W, and can change which is lowest.", "r²SCAN+U can choose the wrong magnetic order, or give one to a crystal that really has none."], "caution": "The crystal's structure or ground state is in some doubt; see the notes after the results.", "structure": {"cell": {"a": 5.115, "b": 5.579, "c": 10.339, "beta": 118.26}, "sites": [["Al", "2e", 0, 0.166, 0.25], ["W", "4g", 0.2576, 0.3404, 0.0026], ["Mo", "2f", 0.5, 0.8625, 0.25], ["O", "4g", 0.1916, 0.3867, 0.6066], ["O", "4g", 0.1984, 0.1351, 0.1392], ["O", "4g", 0.2546, 0.1167, 0.8688], ["O", "4g", 0.3023, 0.3773, 0.3807]], "relaxed_in": "r²SCAN+U (U = 3 eV on W and 2.7 eV on Mo)", "starting_structure": "a calculated one from the Alexandria database"}, "values": {"filled_shells": {"Al 3p": {"electrons_per_atom": 0.6, "centre_eV": -6.03, "lower_mark_eV": -7.5, "upper_mark_eV": -3.2}, "W 5d": {"electrons_per_atom": 3.2, "centre_eV": -4.9, "lower_mark_eV": -7.4, "upper_mark_eV": -0.2}, "Mo 4d": {"electrons_per_atom": 4.0, "centre_eV": -2.9, "lower_mark_eV": -6.8, "upper_mark_eV": -0.3}, "O 2p": {"electrons_per_atom": 5.0, "centre_eV": -4.5, "lower_mark_eV": -7.1, "upper_mark_eV": -2.2}}, "shares_within_0.3_eV_of_the_valence_band_top_percent": {"W 5d": 42, "O 2p": 38, "Mo 4d": 16, "Al 3p": 1, "the rest": 3}, "shares_within_0.3_eV_of_the_conduction_band_bottom_percent": {"W 5d": 70, "O 2p": 17, "Mo 4d": 9, "Al 3p": 1, "the rest": 4}, "shares_of_the_highest_filled_state_percent": {"O 2p": 43, "W 5d": 29, "Mo 4d": 25, "the rest": 2}, "shares_of_the_lowest_empty_state_percent": {"W 5d": 73, "Mo 4d": 13, "O 2p": 9, "Al 3p": 1, "the rest": 4}}, "ground_state": {"method": "r²SCAN+U", "program": "our DFT code", "energy_above_hull_meV_per_atom": 66, "magnetic_order": "antiferromagnetic"}, "notes_on_the_results": {"notes": ["The remaining notes are on the crystal's structure and ground state.", "The electrons with a U may settle in several states, and this is the lowest that a search found in this cell.", "A U works against bonds between atoms of Mo or W, and favours moments in their place. In this crystal, atoms of Mo or W have moments, and their polyhedra share edges or faces. Not all such neighbours really bond. But if these do, their moments, their couplings and the gap may be false, and a form with shorter bonds may be more stable. An oxide may also seem much more stable than it is: of 36 with such moments, the U lowered the energy above the hull in 28, and by over 100 meV per atom in 11."]}, "run_times": {"this_property": ["Our DFT code, r²SCAN+U single point with density of states (48 atoms, 45 k-points, 330-point k-mesh for the density of states, spin-polarised): 7.7 min on 16 vCPUs (AMD EPYC)."]}}